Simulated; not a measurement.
{"formula": "ZnCoPu2O8", "space_group": "Cmmm", "property": "refractive index and optical absorption", "method": {"name": "r²SCAN+U by independent particles, moved to HSE06's gap, without excitons, local fields, phonons or spin–orbit coupling", "program": "dft", "known_error": "We have no test on magnets, and in our tests on 54 other crystals with direct gaps over 1.2 eV, it missed the refractive index measured below the gap by 3% on average."}, "notes": ["Spin–orbit coupling, which is left out, splits a partly filled f shell, and may change the gap and this spectrum markedly.", "The onsets share the error of HSE06's gap. We have no test on such magnets, and in our tests on four magnetic dioxides of actinides HSE06 missed the measured gap by 0.3 eV on average.", "The remaining notes are on the crystal's structure and ground state.", "A partly filled 5f shell has several states in r²SCAN, and a calculation can end in one that is up to 0.1 eV per atom above the lowest, with another gap and another ranking of the magnetic orders.", "r²SCAN puts the filled 5f levels of plutonium too high and the empty ones too low, so the real gap may be much wider than r²SCAN's, as it was by 1.5 to 2 eV in our tests of three dioxides.", "r²SCAN+U can choose the wrong magnetic order, or give one to a crystal that really has none."], "caution": "Some of these results are doubtful; see the notes after them.", "values": {"refractive_index_at_long_wavelengths": 2.66, "electronic_permittivity": 7.22, "refractive_index_at_589_nm": 2.85, "refractive_index_at_589_nm_by_polarisation": {"along a": 2.77, "along b": 2.44, "along c": 3.34}, "birefringence_at_long_wavelengths": 0.929, "birefringence_at_589_nm": 0.898, "abbe_number": null, "onset_of_direct_absorption_at_1_per_μm_eV": 1.99, "onset_above_band_gap_eV": 0.1, "onset_of_direct_absorption_at_10_per_μm_eV": 1.99, "direct_absorption_at_589_nm_per_μm": 41, "efficiency_of_an_ideal_solar_cell_0.5_μm_thick_by_direct_absorption_percent": 21.7}, "structure": {"cell": {"a": 6.491, "b": 6.482, "c": 6.958}, "sites": [["Zn", "2a", 0, 0, 0], ["Co", "2d", 0, 0, 0.5], ["Pu", "4l", 0, 0.5, 0.2505], ["O", "4i", 0, 0.2996, 0], ["O", "4j", 0, 0.3, 0.5], ["O", "8o", 0.2075, 0, 0.2528]], "relaxed_in": "r²SCAN+U (U = 2.3 eV on Co)", "starting_structure": "a calculated one from the Alexandria database"}, "ground_state": {"method": "r²SCAN+U", "program": "dft", "energy_above_hull_meV_per_atom": 70, "magnetic_order": "antiferromagnetic"}, "notes_on_the_results": {"notes": ["Every transition is moved up by 1.30 eV, which makes the least direct gap 1.99 eV, as in HSE06. The band gap in HSE06 is 1.89 eV, and without phonons nothing is absorbed between the two.", "The transition across r²SCAN+U's least direct gap is weak: its Kane energy 2|p|²/m is 0.33 eV, as a mean over polarisations (0.00 along a, 0.00 along b and 1.0 along c). No transition at that point up to 3.0 eV higher has a mean Kane energy of 1 eV. But absorption is strong just above that gap, so the transition across the least direct gap doesn't describe the edge.", "Some polarisation reaches 1 per μm at 1.99 eV, and at 2.57 eV all of them do, a spread of 0.59 eV. By axis, it is first reached at 2.55 eV along a, 2.02 eV along b and 1.99 eV along c.", "Up to 9 eV, the mean ε₂, smoothed by 0.1 eV, has peaks of 12 at 2.1 eV, 4.2 at 4.1 eV and 6.7 at 6.4 eV.", "Light of 589 nm lies above the direct gap, so the index there is the real part of a complex one, which we haven't tested and which can change fast with the wavelength. The mean index doesn't rise from 656 nm to 486, where it is 3.57 and 2.06, so it has no Abbe number.", "The mean indices, the absorption, its onsets and the efficiency are from n and k averaged over the three principal polarisations, whose permittivities are the eigenvalues of the complex tensor. The electronic permittivity is the mean of those eigenvalues in the static limit, and so needn't be the mean index squared. At 589 nm the three polarisations have indices of 2.44, 2.77 and 3.34, and coefficients 4πk/λ of 5.2, 0.31 and 118 per μm. Where the polarisations differ much, a real film or powder can be far from their mean, depending on its grains' size and orientation. Strong transitions at lower photon energies push at least one polarisation's ε₁ near or below zero there. Local fields and those transitions' lifetimes would move and weaken that resonance, so the values at this wavelength are only rough.", "Sunlight (AM1.5G) offers 17.3 mA/cm² above the band gap of 1.89 eV, of which a film 500 nm thick on a mirror, with no reflection at its front, absorbs 14.9 by direct transitions. With only the radiative loss of a perfect absorber with that gap, a film's efficiency would be 21.7%. That is as uncertain as the absorption near the edge.", "The shift exceeds the gap that it corrects, so the strength of the absorption near the edge is uncertain. Where that absorption is strong, the index is uncertain too, even at long wavelengths. In a magnet one shift for all transitions is crude, and those within an ion's own shell, which colour many such crystals, are missing. Its magnetic order, with its orbitals, has less symmetry than the given structure, and so adds to any difference between polarisations. Domains, or warmth, would average that part out. With Pu, spin–orbit coupling could lower the edge by anything from almost nothing to about 1.2 eV, and no value from this spectrum is corrected for that. If p, d or f levels of Pu form a band edge, spin–orbit coupling mixes them, which can brighten a weak or forbidden transition, though not one that parity forbids, and can shrink the spread between polarisations. r²SCAN+U misplaces the f levels of Pu, so the transitions from or to them are unreliable.", "The remaining notes are on the crystal's structure and ground state.", "The ground state's moments on plutonium are the spins alone, without the orbital moments that spin–orbit coupling brings. The real moments on plutonium, and their order, may be quite different, or they may vanish.", "In its magnetic order, a distortion strains the crystal by up to 0.8% and shifts atoms by up to 0.05 Å, which is averaged out in the structure that is given."]}, "run_times": {"this_property": ["HSE06 single point with band energies, 2 runs (24 atoms, 36 k-points, bands at 7 k-points, spin-polarised): 18 to 25 min each on 16 vCPUs.", "PBEsol+U single point, 2 runs (24 atoms, 12 k-points, spin-polarised): 28 to 42 s each on 4 vCPUs (Intel Xeon).", "PBEsol+U search for the lowest filling of the orbitals (24 atoms, 12 k-points, spin-polarised, light settings): 7.1 min on 4 vCPUs (Intel Xeon).", "r²SCAN+U single point with independent-particle optics, 2 runs (24 atoms, 128 k-points, spin-polarised): 81 s (1 k-point for the optics, 89 empty bands) and 19 min (124 empty bands, k·p interpolation between the k-points) on 16 vCPUs.", "Together these used 18 vCPU-hours."]}}